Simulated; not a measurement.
{"formula": "Rb3Bi2ZrTe6", "space_group": "C2/m", "property": "magnetic ground state among collinear orders", "method": {"name": "r²SCAN+rVV10", "program": "dft", "known_error": "On insulators without a U in our tests, it told rightly whether a magnet has a net moment or is an antiferromagnet in 124 of 135, missed measured ordered moments by 0.4 μB on average, and gave an order to 9 of 22 that really have none. Its competing phases and elements may have used any of our builds. Put on one zero, their energies agreed within 0.13 meV per atom in nine of ten, but about one magnetic run in fifty ended in another state."}, "notes": ["The moments are spins alone, and a site's is that within a sphere whose radius is about 0.4 of its atom's shortest bond.", "The ground state leaves out spin–orbit coupling, which may narrow or close its gap.", "Without spin–orbit coupling, the gap in r²SCAN+rVV10 of a compound of Pb, Bi or Po can be far wider than the real one, as it is in PbTe and Bi₂Te₃."], "caution": "Some of these results are doubtful; see the notes after them.", "values": {"magnetic_order": "ferromagnetic", "kind_of_order_is_decided_in_this_method": false, "net_moment_μB_per_formula_unit": 1.0, "magnetisation_T": 0.026, "site_moments_μB": {"Bi": 0.06, "Zr": 0.57}, "list_of_orders": [{"order": "spins opposed in all of the Zr–Zr pairs at 7.76 Å, half at 7.88 Å and none at 8.75 Å", "energy_meV_per_magnetic_atom": -4.2}, {"order": "spins opposed in all of the Zr–Zr pairs at 7.76 Å, half at 7.88 Å and all at 8.75 Å", "energy_meV_per_magnetic_atom": -3.8}, {"order": "parallel spins", "energy_meV_per_magnetic_atom": 0}, {"order": "spins opposed in none of the Zr–Zr pairs at 7.76 Å, none at 7.88 Å and all at 8.75 Å", "energy_meV_per_magnetic_atom": 0.1}]}, "structure": {"cell": {"a": 7.764, "b": 13.712, "c": 8.747, "beta": 107.74}, "sites": [["Rb", "2a", 0, 0, 0], ["Rb", "4g", 0, 0.3257, 0], ["Bi", "4h", 0, 0.1656, 0.5], ["Zr", "2d", 0, 0.5, 0.5], ["Te", "4i", 0.2557, 0, 0.7043], ["Te", "8j", 0.2228, 0.3403, 0.6963]], "relaxed_in": "r²SCAN+rVV10", "starting_structure": "a calculated one from the Alexandria database"}, "ground_state": {"method": "r²SCAN+rVV10", "program": "dft", "energy_above_hull_meV_per_atom": 45}, "notes_on_the_results": {"notes": ["By their coarse meshes of k-points, the list's energies can be several meV off.", "The magnetic order is undecided, since the lowest states are too close to rank with confidence. One of them has opposed spins and no net moment, and the values are for another.", "This is the lowest state found from seven collinear starts. The list's distances and energies, per Zr, are from rougher runs with fewer k-points, on the structure relaxed from parallel spins. With the two compared states relaxed and with the full k-points, the best other state lies 0.1 meV per Zr higher. The gap depends on the order: in r²SCAN+rVV10 and on the same k-points, another state, with opposed spins and no net moment, has a gap that is 0.23 eV wider. The list leaves out further states, from +11.2 up.", "Its bands and formation energy have no values with spin–orbit coupling, since the further runs for that didn't find the crystal's gap again, even without the coupling.", "The sizes of their spin moments in μB with the coupling, and in brackets without it, are: Zr 0.00 (0.57), net 0.00 (1.00) per formula unit."]}}